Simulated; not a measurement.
{"material": "amorphous SiO₂/largely crystalline HfO₂ with an oxide layer of 75% Sn and 25% Li", "family": "dipole layers between amorphous silica and largely crystalline hafnia", "design": {"dopant": "Sn", "codopant": "Li", "share": 25}, "added_cations_1e14_per_cm2": {"Li": 1.81, "Sn": 5.44}, "method": "Learned potentials made this structure. NEP89 quenched the two films, and PET-MAD relaxed them, and then, with every mass set to 25 u, melted the middle of the stack at 5000 K, held it at 3200 K for 4.5 ps, cooled it to 1400 K in 9 ps and then to 100 K, and relaxed it. r²SCAN at 500 eV (PAW, Γ point, dipole correction) then relaxed it for up to 12 steps, towards 0.12 eV/Å. Atoms tagged 0 stayed where the potentials put them, and those tagged 2 moved as one body. The undoped stacks' and crystalline oxides' values were calculated beforehand in the DFT code, with the same PAW files. A threshold shift is the vacuum step of a blank, which is the same stack with a layer of HfO₂, less this stack's.", "check_against_measurements": "This method missed its check: for six elements, differences between mean shifts were 0.32 V off, where 0.25 was allowed and predicting no change gives 0.44. That supports a large change's direction, and not its size. The other quantities are unchecked. No measured shift was compared for Li. No measured shift was compared for Sn.", "limits": "There is no silicon channel, gate metal or fixed charge, and the layer was put at the interface by hand. The potentials have no explicit long-range electrostatics. PET-MAD's energies favour large dipoles more than r²SCAN's do, so it probably exaggerates differences between layers. The slab's free faces can set its gap. The melt's height is fixed by an assumed volume for each oxide, which the added thickness mostly repeats.", "note": "This is one small glass. Its step scatters from glass to glass by 0.6 to 1.2 V, depending on the layer, so only the mean of many is a prediction. A state's shares are as the DFT code divides it among the atoms, and another division would give other shares.", "zero_of_the_shifts": "The blank only adds HfO₂ to HfO₂, which should shift nothing, yet its vacuum step lies 0.26 ± 0.05 V from that of the stack with no layer, for an unknown cause. So the zero of these shifts is unsure by about that much, and those from the blank were mostly more negative than the measured ones.", "threshold_shift_of_all_cells_V": {"mean": -0.307, "standard_error": 0.076, "cells": 122, "mean_from_the_stack_with_no_layer": -0.059}, "r2SCAN": {"vacuum_step_hafnia_less_silica_eV": 0.634, "slab_gap_eV": 1.356, "highest_filled_state_shares": {"Si": 0.0, "O": 0.95, "Hf": 0.05, "Li": 0.0, "Sn": 0.0}, "lowest_empty_state_shares": {"Si": 0.05, "O": 0.58, "Hf": 0.01, "Li": 0.01, "Sn": 0.36}, "threshold_shift_V": -2.776, "largest_force_left_eV_per_angstrom": 0.095, "dopants": {"Li": {"effective_coordination_number": 2.82, "oxygen_bond_angstrom": 1.972, "share_of_its_oxygens_on_Si": 0.43, "share_of_its_oxygens_on_Hf": 0.57}, "Sn": {"effective_coordination_number": 4.54, "oxygen_bond_angstrom": 1.998, "share_of_its_oxygens_on_Si": 0.38, "share_of_its_oxygens_on_Hf": 0.58}}, "Si_O_Si_bridges": 40, "oxygens_on_one_Si": 16, "O_O_bonds": 0}, "structure_from_the_learned_potentials": {"cell_angstrom": [10.5, 10.5, 29.0], "elements": "Si Si O O O Si O Si Si O O Si O O Si O O O O O O Si O O Si Si Si Si O O O Si O O O O Si O Si O O O O O Si O O O Si O O Si O Si O O Si O O O Si O Si O O O O O Si O Si O Hf O Hf O O O O O O O O O Hf Hf Hf Hf O O O O O O O Hf Hf Hf O O O O O Hf Hf O O O O Hf O Hf O O O Hf O Hf Hf O Hf O O Hf O O O O Hf Hf Hf O Hf O O O O O Hf O Hf O O O Li Sn O Sn Li Sn O Sn O O Sn O O Sn O O O O O O O", "tags": "110100111011100001001011010000100110001000000011011111000101111100111011111111111121212121222112112221222221222212122122121212212121112121111222111111111111111111111", "positions_angstrom": [[7.694, 1.788, 14.424], [5.714, 7.474, 9.521], [6.332, 1.3, 5.202], [0.244, 6.62, 12.031], [5.314, 8.679, 8.41], [4.929, 1.329, 6.056], [5.858, 5.453, 12.548], [8.392, 3.818, 10.539], [2.096, 4.01, 13.0], [9.841, 3.925, 6.93], [6.456, 7.636, 11.014], [8.099, 1.262, 11.549], [1.498, 1.217, 10.805], [1.359, 10.039, 5.449], [8.41, 9.022, 7.396], [3.289, 8.158, 5.629], [5.456, 6.79, 6.426], [8.0, 5.267, 11.083], [3.045, 9.826, 7.642], [9.927, 9.384, 6.968], [4.5, 6.53, 9.996], [8.284, 3.799, 7.391], [4.137, 10.1, 12.502], [9.014, 6.444, 17.91], [10.483, 0.13, 6.094], [9.59, 7.671, 12.5], [7.74, 1.018, 5.977], [6.879, 6.454, 7.12], [4.402, 2.863, 6.136], [0.426, 1.409, 6.964], [0.808, 7.948, 18.123], [3.821, 6.833, 6.408], [3.861, 0.31, 5.366], [3.881, 8.086, 14.272], [3.432, 3.243, 13.576], [8.003, 7.577, 6.792], [0.567, 2.962, 7.356], [3.082, 6.84, 7.887], [0.779, 2.7, 10.556], [7.867, 2.301, 6.963], [8.279, 9.181, 8.988], [9.19, 0.723, 5.223], [6.716, 6.516, 8.739], [3.444, 5.372, 5.782], [4.472, 10.071, 8.415], [1.948, 3.514, 6.781], [9.282, 0.718, 10.52], [4.246, 10.425, 9.934], [2.856, 9.693, 6.012], [10.428, 2.594, 17.796], [8.136, 7.0, 12.889], [3.348, 5.833, 9.105], [7.251, 10.336, 11.259], [4.779, 1.135, 17.599], [8.104, 3.951, 8.983], [0.556, 2.949, 8.974], [3.469, 4.04, 6.732], [9.958, 8.638, 13.703], [7.447, 10.14, 6.758], [9.823, 3.272, 11.088], [7.064, 6.302, 11.889], [2.464, 8.068, 11.988], [1.842, 6.578, 11.707], [1.833, 3.58, 11.435], [3.98, 4.497, 8.237], [5.157, 0.792, 7.59], [2.106, 5.962, 10.181], [7.38, 2.647, 11.103], [3.128, 8.988, 13.189], [7.414, 4.981, 6.695], [8.595, 9.724, 10.434], [9.38, 8.572, 11.173], [0.134, 2.915, 15.667], [4.508, 0.771, 16.006], [7.47, 1.554, 19.642], [6.277, 0.543, 17.991], [9.989, 4.742, 16.265], [8.756, 2.528, 15.334], [0.694, 5.006, 18.716], [5.916, 6.302, 18.255], [2.056, 9.752, 16.513], [9.209, 2.827, 20.123], [2.322, 9.586, 23.789], [3.701, 7.744, 17.654], [2.32, 2.901, 22.264], [0.321, 1.676, 19.58], [5.82, 8.15, 22.269], [0.412, 9.371, 15.243], [4.07, 6.747, 21.783], [5.953, 2.837, 20.14], [9.322, 9.582, 23.794], [7.57, 9.269, 21.976], [2.32, 1.525, 23.736], [9.374, 9.542, 16.58], [9.356, 7.864, 20.187], [4.072, 0.236, 23.361], [7.59, 6.973, 19.564], [5.973, 4.112, 18.541], [2.321, 6.776, 23.739], [0.571, 9.269, 21.973], [0.573, 6.748, 21.782], [7.675, 8.696, 18.361], [0.57, 4.019, 21.971], [5.82, 2.902, 22.264], [7.572, 0.235, 23.362], [2.318, 4.334, 23.79], [7.569, 6.749, 21.783], [7.659, 4.973, 19.516], [4.069, 1.498, 21.78], [7.571, 5.485, 23.362], [0.573, 1.497, 21.778], [9.321, 2.901, 22.263], [4.573, 2.751, 17.774], [5.822, 4.33, 23.793], [0.904, 10.321, 19.085], [4.07, 5.485, 23.364], [7.572, 1.497, 21.779], [2.464, 3.827, 18.181], [0.571, 5.485, 23.361], [9.321, 6.772, 23.736], [9.691, 9.094, 18.652], [4.071, 4.02, 21.975], [2.625, 8.003, 20.065], [9.321, 8.151, 22.268], [2.02, 2.745, 19.823], [4.074, 9.272, 21.972], [9.321, 1.521, 23.732], [5.815, 7.855, 20.19], [2.322, 8.152, 22.266], [2.496, 9.278, 18.446], [0.572, 0.236, 23.36], [6.464, 2.753, 14.002], [4.22, 6.862, 19.526], [6.726, 8.118, 15.691], [5.82, 9.579, 23.798], [7.186, 0.429, 15.093], [9.321, 4.332, 23.791], [2.177, 2.642, 16.475], [7.312, 9.713, 16.633], [7.588, 2.768, 18.125], [9.049, 4.251, 18.151], [5.822, 1.52, 23.731], [7.571, 4.02, 21.974], [5.818, 6.771, 23.738], [0.559, 6.577, 19.952], [0.467, 6.28, 17.066], [2.32, 5.422, 16.766], [2.601, 0.914, 15.538], [5.865, 9.368, 12.044], [3.419, 1.054, 11.266], [0.891, 3.665, 13.96], [3.276, 6.926, 15.799], [4.71, 2.51, 11.253], [4.821, 5.726, 15.51], [6.515, 6.307, 16.296], [1.247, 7.427, 15.482], [3.963, 4.899, 19.112], [5.231, 3.599, 12.813], [3.732, 0.319, 18.509], [9.039, 0.338, 19.413], [7.234, 4.592, 16.806], [2.077, 9.999, 13.912], [8.519, 1.335, 13.068], [2.503, 5.589, 12.831], [0.585, 0.947, 15.175]]}, "structure_after_r2SCAN": {"cell_angstrom": [10.5, 10.5, 29.0], "elements": "Si Si O O O Si O Si Si O O Si O O Si O O O O O O Si O O Si Si Si Si O O O Si O O O O Si O Si O O O O O Si O O O Si O O Si O Si O O Si O O O Si O Si O O O O O Si O Si O Hf O Hf O O O O O O O O O Hf Hf Hf Hf O O O O O O O Hf Hf Hf O O O O O Hf Hf O O O O Hf O Hf O O O Hf O Hf Hf O Hf O O Hf O O O O Hf Hf Hf O Hf O O O O O Hf O Hf O O O Li Sn O Sn Li Sn O Sn O O Sn O O Sn O O O O O O O", "tags": "110100111011100001001011010000100110001000000011011111000101111100111011111111111121212121222112112221222221222212122122121212212121112121111222111111111111111111111", "positions_angstrom": [[7.517, 1.825, 14.453], [5.713, 7.468, 9.536], [6.332, 1.3, 5.202], [0.182, 6.572, 12.054], [5.314, 8.679, 8.41], [4.929, 1.329, 6.056], [5.699, 5.498, 12.604], [8.28, 3.734, 10.547], [1.906, 4.038, 13.077], [9.841, 3.925, 6.93], [6.428, 7.598, 11.037], [8.006, 1.194, 11.568], [1.483, 1.238, 10.785], [1.359, 10.039, 5.449], [8.41, 9.022, 7.396], [3.289, 8.158, 5.629], [5.456, 6.79, 6.426], [7.827, 5.145, 11.142], [3.045, 9.826, 7.642], [9.927, 9.384, 6.968], [4.496, 6.519, 9.983], [8.284, 3.799, 7.391], [4.05, 10.061, 12.506], [8.79, 6.556, 17.904], [10.483, 0.13, 6.094], [9.514, 7.61, 12.537], [7.74, 1.018, 5.977], [6.879, 6.454, 7.12], [4.402, 2.863, 6.136], [0.426, 1.409, 6.964], [0.608, 8.056, 18.148], [3.821, 6.833, 6.408], [3.861, 0.31, 5.366], [3.702, 8.123, 14.327], [3.211, 3.239, 13.706], [8.003, 7.577, 6.792], [0.567, 2.962, 7.356], [3.082, 6.84, 7.887], [0.712, 2.693, 10.571], [7.867, 2.301, 6.963], [8.279, 9.181, 8.988], [9.19, 0.723, 5.223], [6.716, 6.516, 8.739], [3.444, 5.372, 5.782], [4.472, 10.071, 8.415], [1.948, 3.514, 6.781], [9.248, 0.622, 10.622], [4.234, 10.49, 9.916], [2.856, 9.693, 6.012], [10.196, 2.675, 17.849], [8.075, 6.907, 12.923], [3.332, 5.833, 9.113], [7.18, 10.25, 11.286], [4.59, 1.254, 17.602], [8.104, 3.951, 8.983], [0.556, 2.949, 8.974], [3.469, 4.04, 6.732], [9.853, 8.628, 13.703], [7.447, 10.14, 6.758], [9.725, 3.202, 11.063], [6.968, 6.248, 11.938], [2.361, 8.072, 12.005], [1.782, 6.571, 11.731], [1.678, 3.606, 11.507], [3.98, 4.497, 8.237], [5.157, 0.792, 7.59], [2.097, 5.963, 10.198], [7.283, 2.517, 10.986], [2.98, 9.015, 13.223], [7.414, 4.981, 6.695], [8.535, 9.651, 10.478], [9.275, 8.448, 11.171], [-0.068, 2.982, 15.756], [4.318, 0.912, 15.999], [7.279, 1.669, 19.722], [6.087, 0.666, 17.975], [9.803, 4.819, 16.305], [8.566, 2.539, 15.394], [0.489, 5.115, 18.766], [5.717, 6.417, 18.321], [1.871, 9.851, 16.52], [8.997, 2.93, 20.177], [2.114, 9.715, 23.851], [3.505, 7.849, 17.702], [2.112, 3.03, 22.326], [0.114, 1.777, 19.657], [5.612, 8.279, 22.331], [0.237, 9.45, 15.267], [3.862, 6.876, 21.845], [5.752, 2.952, 20.189], [9.114, 9.711, 23.856], [7.362, 9.398, 22.038], [2.112, 1.654, 23.798], [9.187, 9.638, 16.583], [9.154, 7.988, 20.221], [3.864, 0.365, 23.423], [7.384, 7.101, 19.639], [5.777, 4.216, 18.609], [2.113, 6.905, 23.801], [0.363, 9.398, 22.035], [0.365, 6.877, 21.844], [7.475, 8.813, 18.392], [0.362, 4.148, 22.033], [5.612, 3.031, 22.326], [7.364, 0.364, 23.424], [2.11, 4.463, 23.852], [7.361, 6.878, 21.845], [7.463, 5.104, 19.574], [3.861, 1.627, 21.842], [7.363, 5.614, 23.424], [0.365, 1.626, 21.84], [9.113, 3.03, 22.325], [4.385, 2.867, 17.803], [5.614, 4.459, 23.855], [0.705, 10.443, 19.091], [3.862, 5.614, 23.426], [7.364, 1.626, 21.841], [2.3, 3.933, 18.244], [0.363, 5.614, 23.423], [9.113, 6.901, 23.798], [9.495, 9.209, 18.687], [3.863, 4.149, 22.037], [2.432, 8.146, 20.105], [9.113, 8.28, 22.33], [1.807, 2.856, 19.853], [3.866, 9.401, 22.034], [9.113, 1.65, 23.794], [5.61, 7.986, 20.241], [2.114, 8.281, 22.328], [2.295, 9.391, 18.481], [0.364, 0.365, 23.422], [6.338, 2.849, 14.02], [4.015, 6.983, 19.616], [6.524, 8.214, 15.733], [5.612, 9.708, 23.86], [6.956, 0.461, 15.061], [9.113, 4.461, 23.853], [1.958, 2.701, 16.548], [7.123, 9.81, 16.668], [7.387, 2.884, 18.197], [8.842, 4.354, 18.219], [5.614, 1.649, 23.793], [7.363, 4.149, 22.036], [5.61, 6.9, 23.8], [0.361, 6.678, 20.02], [0.26, 6.372, 17.115], [2.116, 5.496, 16.797], [2.414, 1.013, 15.554], [5.846, 9.323, 12.279], [3.382, 1.032, 11.301], [0.674, 3.76, 14.011], [3.1, 6.999, 15.886], [4.57, 2.567, 11.401], [4.662, 5.822, 15.57], [6.355, 6.413, 16.388], [1.075, 7.521, 15.532], [3.759, 5.021, 19.167], [4.994, 3.693, 12.976], [3.541, 0.427, 18.497], [8.836, 0.439, 19.474], [7.038, 4.68, 16.862], [1.935, 10.066, 13.888], [8.346, 1.369, 13.096], [2.436, 5.582, 12.858], [0.413, 1.028, 15.146]]}, "run_times": ["melt and quench of 2 cells with the learned potential PET-MAD, 64 runs (165 atoms): 2,043 to 7,352 s each on 4 vCPUs (AMD EPYC, Intel Xeon).", "r²SCAN relaxation, 126 runs (165 atoms): 115 to 735 s each on 16 vCPUs (AMD EPYC, Intel Xeon).", "HSE06 single point, 3 runs (165 atoms): 440 to 572 s each on 16 vCPUs (AMD EPYC)."]}